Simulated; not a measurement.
{"formula": "NbPdSn", "space_group": "P6_3/mmc", "property": "Bader charges", "method": {"name": "r²SCAN, with Bader's analysis of the density", "program": "our DFT code", "known_error": "In our tests on over 100 crystals, our DFT code's and VASP's mean charges of an element differed by 0.01 e in the median, and by about 0.3 e at most, in perchlorates, where our DFT code's match a calculation with all the electrons."}, "notes": ["A Bader charge is not an oxidation state: in a salt it's usually smaller, and in an alloy it also counts how the atoms share the space.", "Our own script averages the atoms' charges, and gives any maximum of the density on a bond between two like atoms of a non-metal or metalloid to those atoms.", "Electrons between the atoms, as in an electride, count as an atom's unless the density has a maximum there.", "The values leave out spin–orbit coupling."], "values": {"mean_charges_e": {"Nb": 0.92, "Pd": -0.91, "Sn": -0.01}, "mean_basin_volumes_Å3": {"Nb": 15.8, "Pd": 18.8, "Sn": 19.1}}, "structure": {"cell": {"a": 4.598, "c": 5.862}, "sites": [["Nb", "2a", 0, 0, 0], ["Pd", "2c", "1/3", "2/3", 0.25], ["Sn", "2d", "1/3", "2/3", 0.75]], "relaxed_in": "r²SCAN", "starting_structure": "a calculated one from the Alexandria database"}, "ground_state": {"method": "r²SCAN", "program": "our DFT code", "energy_above_hull_meV_per_atom": 98, "magnetic_order": "none"}, "run_times": {"this_property": ["Our DFT code, r²SCAN single point with Bader charges (6 atoms, 1,089 k-points): 13 s on 4 vCPUs (Intel Xeon)."]}}